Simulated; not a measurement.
{"material": "amorphous Ti₅₇Ta₂₃Pb₁₂Si₈ oxide", "family": "optical oxide films and glasses", "design": {"base": "Ti", "second": "Pb", "second_percent": 12, "third": "Si", "third_percent": 8, "fourth": "Ta", "fourth_percent": 23}, "nominal_atomic_percent": {"O": 66.61, "Pb": 4.01, "Si": 2.67, "Ta": 7.68, "Ti": 19.03}, "method": "The learned potential PET-MAD-S 1.6 cooled 6 melts of about 102 atoms (starting temperature 3100 to 4000 K) at 69 to 88 K/ps, with its pressure corrected to DFT's, to 45% of their starting temperature, and then to 300 K in a few ps. r²SCAN+rVV10 then relaxed each glass's atoms and volume at 0 K. Springs kept the hot anions from pairing. So fast a quench leaves more disorder than a real glass has, and the composition may really crystallise or unmix. VASP then calculated the cells in r²SCAN+rVV10 at one k-point, without spin. A cell counts as relaxed if no force is over 0.15 eV/Å. A learned potential proposes how the ions follow a strain or a field, and directions in which it slides are pinned. That can leave one cell's modulus a fifth too high. The moduli are Voigt's averages, an upper bound. Neighbours are counted within 1.32 times the cation's usual distance to its three nearest anions, and their means are over the cations. The mean bond length averages each kind of bond's median. The formation energy is from the elements' crystals and molecules, whose runs had their own cutoff and k-meshes, with no correction. The electrons' responses are plain r²SCAN's. The spectrum is of independent electrons on a finer mesh, with the empty bands raised by HSE06's shift. Tauc's line is fitted where α is 30,000 to 200,000 per cm, and no gap is given where it ends well below the cells' lowest transitions. The index is at 633 nm, from ε∞ in a finite field, with that spectrum's dispersion.", "check_against_measurements": {"summary": "Against measurements on dense films and bulk glasses of oxides and oxynitrides, this method's mean error, and its root-mean-square error in a change, were: density 1% low and 5% (45 cases); Young's modulus 18% low and 21% (29 cases); index 1% high and 3% (34 cases); dielectric constant κ 3% low and 37% (76 cases); Tauc gap 13% low and 23% (31 cases, and 1 with no value). Over amorphous materials of all sorts, they were 1% high and 2% for 50 bond lengths, and 1% high and 13% for 53 coordination numbers. No formation energy or thermal conductivity was compared.", "properties": {"density": {"bar": "met", "least_change_taken_as_resolved": "12%"}, "Young's modulus": {"bar": "missed, with an error in a change of 21% (23% among films), against a bar of 11% and 64% for predicting no change", "least_change_taken_as_resolved": "26%"}, "refractive index": {"bar": "missed, with an error in a change of 4.1% among films, against a bar of 3.5% and 19% for predicting no change", "least_change_taken_as_resolved": "7%"}, "dielectric constant κ": {"bar": "missed, with an error in a change of 37% (45% among films), against a bar of 15% and 90% for predicting no change", "least_change_taken_as_resolved": "57%"}, "Tauc gap": {"bar": "missed, with an error in a change of 23%, against a bar of 9% and 39% for predicting no change", "least_change_taken_as_resolved": "26%"}, "mean bond length": {"bar": "missed, with an error in a change of 2.7% among films, against a bar of 2% and 22% for predicting no change", "least_change_taken_as_resolved": "4%"}, "mean coordination number": {"bar": "missed, with an error in a change of 13% (15% among films), against a bar of 10% and 69% for predicting no change", "least_change_taken_as_resolved": "17%"}}}, "density_g_per_cm3": {"mean": 5.623, "standard_error": 0.056, "cells": 6}, "youngs_modulus_gpa": {"mean": 99.443, "standard_error": 6.451, "cells": 6}, "refractive_index": {"mean": 2.282, "standard_error": 0.021, "cells": 4}, "static_dielectric_constant": {"mean": 24.081, "standard_error": 1.121, "cells": 4}, "tauc_gap_ev": {"mean": 3.926, "standard_error": 0.056, "cells": 4}, "mean_coordination": {"mean": 5.586, "standard_error": 0.059, "cells": 6}, "mean_bond_length_angstrom": {"mean": 2.018, "standard_error": 0.01, "cells": 6}, "formation_energy_ev_per_atom": {"mean": -3.058, "standard_error": 0.003, "cells": 6}, "reuss_lower_bound_on_youngs_modulus_gpa": 88.248, "neighbours": {"O": {"Pb": {"number": 0.401, "median_distance_angstrom": 2.609}, "Si": {"number": 0.163, "median_distance_angstrom": 1.634}, "Ta": {"number": 0.685, "median_distance_angstrom": 1.972}, "Ti": {"number": 1.544, "median_distance_angstrom": 1.924}}, "Pb": {"O": {"number": 6.792, "median_distance_angstrom": 2.609}}, "Si": {"O": {"number": 4.125, "median_distance_angstrom": 1.634}}, "Ta": {"O": {"number": 5.792, "median_distance_angstrom": 1.972}}, "Ti": {"O": {"number": 5.452, "median_distance_angstrom": 1.924}}}, "spectrum": {"note": "Near and below the gap it includes the defect states that so fast a quench leaves.", "photon_energy_ev": [2.9, 3.4, 3.9, 4.4, 4.9, 5.4, 5.9, 6.4, 6.9], "epsilon_2": [0.0, 0.0, 0.039, 0.664, 2.646, 4.796, 5.793, 5.869, 5.834]}, "notes_on_the_results": {"remarks": ["HSE06's highest filled and lowest empty levels at Γ, which may be a defect's, lie 3.68, 3.85, 3.86, 3.96 eV apart in the cells. It puts the six levels on each side of the gap 1.08 eV further apart, on average, than r²SCAN does.", "Tauc's line is fitted to the cells' mean r²SCAN spectrum of independent electrons, raised by that much, where α is 30,000 to 200,000 cm⁻¹. α first reaches 10,000 cm⁻¹ at 4.05 eV and 100,000 cm⁻¹ at 4.60 eV.", "The cells' own indices are 2.249, 2.334, 2.246, 2.297, and those cells' mean density is 5.630 g/cm³."]}, "run_times": ["melt and quench on the learned potential PET-MAD-S 1.6 (with VASP's single points, to correct its pressure), 6 runs (99 to 102 atoms): 5,918 to 7,634 s each on 4 vCPUs (AMD EPYC).", "r²SCAN+rVV10 relaxation in VASP, 6 runs (99 to 102 atoms): 452 to 2,111 s each on 16 vCPUs (AMD EPYC, Intel Xeon).", "r²SCAN response to a field in VASP, 4 runs (99 to 102 atoms): 1,191 to 3,037 s each on 16 vCPUs (AMD EPYC, Intel Xeon).", "r²SCAN response to a field in VASP (again, by damped steps, as the Born charges had missed their sum rule), 2 runs (102 atoms): 2,224 to 5,489 s each on 16 vCPUs (AMD EPYC, Intel Xeon).", "r²SCAN+rVV10 force constants in VASP, 4 runs (99 to 102 atoms): 620 to 1,097 s each on 16 vCPUs (AMD EPYC, Intel Xeon).", "r²SCAN+rVV10 elastic constants in VASP, 6 runs (99 to 102 atoms): 1,059 to 3,491 s each on 16 vCPUs (AMD EPYC, Intel Xeon).", "HSE06 levels in VASP, 4 runs (99 to 102 atoms): 247 to 363 s each on 16 vCPUs (AMD EPYC, Intel Xeon).", "r²SCAN optical spectrum in VASP, 4 runs (99 to 102 atoms): 659 to 846 s each on 16 vCPUs (AMD EPYC, Intel Xeon)."]}